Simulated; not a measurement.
{"formula": "MgAl2O4", "space_group": "P3m1", "property": "piezoelectric response", "method": {"name": "r²SCAN, from the Berry phases and stresses of strained cells, the Born charges and the vibrations at Γ, at 0 K", "program": "dft", "known_error": "In our tests of r²SCAN on three crystals like wurtzite, d₃₃ was 2 to 20% from the measured one, and a soft crystal's coefficients, or those whose electrons' and atoms' parts largely cancel, can be much further off."}, "notes": ["The coefficients are the independent ones of one domain, in Voigt's notation, with x along a and y in the plane of a and b. e is for a held strain, and d for a free crystal. Both change sign in the inverted crystal.", "The remaining notes are on the crystal's structure and ground state.", "The gap in r²SCAN is typically 20 to 30% too narrow, by our tests."], "structure": {"cell": {"a": 5.713, "c": 14.005}, "sites": [["Mg", "1a", 0, 0, 0], ["Mg", "1a", 0, 0, 0.2491], ["Mg", "1a", 0, 0, 0.6223], ["Mg", "1b", "1/3", "2/3", 0.3379], ["Mg", "1b", "1/3", "2/3", 0.58], ["Mg", "1c", "2/3", "1/3", 0.9178], ["Al", "1b", "1/3", "2/3", 0.9611], ["Al", "1c", "2/3", "1/3", 0.2931], ["Al", "1c", "2/3", "1/3", 0.6696], ["Al", "3d", 0.1689, 0.8311, 0.7933], ["Al", "3d", 0.5002, 0.4998, 0.1267], ["Al", "3d", 0.8361, 0.1639, 0.458], ["O", "1a", 0, 0, 0.3857], ["O", "1a", 0, 0, 0.8584], ["O", "1b", "1/3", "2/3", 0.1967], ["O", "1b", "1/3", "2/3", 0.7219], ["O", "1c", "2/3", "1/3", 0.0558], ["O", "1c", "2/3", "1/3", 0.5405], ["O", "3d", 0.1539, 0.8461, 0.5301], ["O", "3d", 0.1845, 0.8155, 0.0472], ["O", "3d", 0.481, 0.519, 0.8726], ["O", "3d", 0.5206, 0.4794, 0.3808], ["O", "3d", 0.815, 0.185, 0.2042], ["O", "3d", 0.8369, 0.1631, 0.7171]], "relaxed_in": "r²SCAN", "starting_structure": "a calculated one from the Materials Project"}, "values": {"largest_longitudinal_e_C_per_m2": 0.14, "largest_longitudinal_d_pC_per_N": 0.5, "largest_shear_d_pC_per_N": 0.8, "size_of_hydrostatic_d_pC_per_N": 0.1, "largest_longitudinal_g_mV_m_per_N": 6.3, "largest_thickness_coupling_k2_percent": 0.1, "largest_shear_thickness_coupling_k2_percent": 0.1, "largest_clamped_film_e31f_C_per_m2": 0.13, "largest_harvesting_figure_GPa": 0.23, "e_C_per_m2": {"e15": -0.06, "e22": -0.11, "e31": -0.03, "e33": 0.11}, "d_pC_per_N": {"d15": -0.3, "d22": -0.4, "d31": -0.1, "d33": 0.3}, "elastic_constants_GPa": {"C11": 378, "C12": 126, "C13": 97.3, "C33": 401, "C44": 94.1, "C14": -42.2}}, "ground_state": {"method": "r²SCAN", "program": "dft", "energy_above_hull_meV_per_atom": 9, "magnetic_order": "none"}, "notes_on_the_results": {"notes": ["The longitudinal e is largest in size along (x, y, z) = (0.00, 0.96, 0.28), at −0.14 C/m². Of that, −0.02 comes from the electrons with the atoms held, and −0.12 from the atoms' shifts, to which the vibration at 311 cm⁻¹ (53% Mg, 31% O and 16% Al, by kinetic energy) gives −0.13.", "A plate's most nearly longitudinal thickness vibration has a coupling k² of up to 0.1%, with the plate's normal along (x, y, z) = (0.00, 0.96, 0.26). Along it, the static permittivity with the cell held is 8.2, and the stiffness against stretching is 406 GPa. A shear thickness vibration's k² is up to 0.1%, with the normal along a. Its motion is along (x, y, z) = (0.00, 0.82, −0.57), with an e of 0.13 C/m² in size and a stiffness at zero field of 155 GPa. The static permittivity along that normal is 8.2.", "In a film that its substrate holds in the plane, the transverse coefficient e₃₁,f, which is the charge on its faces for a stretch in the plane, is up to 0.13 C/m² in size, with the film's normal along (x, y, z) = (0.00, 0.95, 0.31). With that normal, e₃₁,f is +0.13 C/m² for a stretch along (x, y, z) = (1.00, 0.00, 0.00), against +0.09 for one across that. Of the +0.13, +0.02 comes from the electrons with the atoms held, and +0.11 from the atoms' shifts, to which the vibration at 486 cm⁻¹ (51% O and 42% Al, by kinetic energy) gives +0.16. The harvesting figure e₃₁,f²/ε is up to 0.23 GPa, with the normal along (x, y, z) = (0.00, 0.95, 0.31), where the film's relative permittivity is 8.2.", "In size, the largest longitudinal d is 0.5 pC/N, along (x, y, z) = (0.00, 0.97, 0.26). The largest voltage coefficient g of a plate with electrodes on its faces, which is d over the free crystal's permittivity, both along its normal, is 6.3 mV m/N, along (x, y, z) = (0.00, 0.96, 0.26). The largest shear coefficient of any cut is 0.8 pC/N in size, with the field along a, and the shear in a plane that contains the field. The hydrostatic coefficient, which is the polarisation that an equal pressure on all sides gives, is 0.1 pC/N in size. For a field along the polar axis, in whichever sense gives the larger result, the least of the three principal strain coefficients is −0.1 pC/N. That is no further from zero than its error of 0.8 pC/N, so its sign isn't settled.", "The remaining notes are on the crystal's structure and ground state.", "The crystal lies 9 meV per atom above another structure of this formula, a measured one (COD 9005807) in space group Fd-3m."]}, "run_times": {"this_property": ["r²SCAN DFPT Γ-point phonons, permittivity and Born charges with their ground state (42 atoms, 36 k-points, further k-points of its own for the field's response): 90 s on 16 vCPUs (AMD EPYC).", "r²SCAN single point with Berry-phase polarisation (42 atoms, 50 k-points): 20 s on 4 vCPUs (Intel Xeon).", "r²SCAN single point with Berry-phase polarisation, 4 runs (42 atoms, 50 k-points): 8 to 11 s each on 16 vCPUs (AMD EPYC), summing to 40 s.", "Together these used 36 vCPU-minutes."]}}